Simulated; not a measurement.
{"formula": "Cu2PdF6", "space_group": "C2/c", "property": "relaxed structure and formation energy", "method": {"name": "r²SCAN+U (U = 3 eV on Cu)", "program": "dft", "known_error": "On oxides, oxysalts and halides of mono- and divalent Cu in our tests, each left out of the fit of its elements' energies, it missed measured formation enthalpies by 0.02 eV per atom on average. Its competing phases and elements may have used any of our builds. Put on one zero, their energies agreed within 0.13 meV per atom in nine of ten, but about one magnetic run in fifty ended in another state."}, "notes": ["A learned potential took the relaxation's first steps, and DFT finished it. No distortion of lower symmetry was looked for, except any that an order of spins or orbitals brings, so the crystal may be unstable against one.", "The hull is built from a list of measured and predicted phases of these elements, in the same method. Most of those were relaxed by a learned potential and then loosely by DFT, which in a few left the potential's cell as it was.", "The energies of the metals with a U, and of O₂, F₂ and Cl₂, each have a shift that is fitted to measured formation enthalpies.", "A label such as F1 counts that element's sites, in the structure's order.", "The formation energy is relative to Cu's fitted energy, fcc Pd (ferromagnetic in r²SCAN, unlike the real metal; the moments lower that metal by about 10 meV per Pd atom) and F₂'s fitted energy.", "Our list of phases has no other structure of this formula, so none was compared.", "Its gap is called direct or indirect in the zone of the magnetic cell, which is twice as large as the crystal's primitive cell and folds its bands.", "In our tests on five chlorides and bromides, the gap in r²SCAN with a U was up to 1.5 eV too narrow. We have tested no fluoride, whose gap may be several eV too narrow.", "r²SCAN+U can choose the wrong magnetic order, or give one to a crystal that really has none.", "Where Cu is beyond divalent, the gap and the moments can be false: r²SCAN with a U gave both to LaCuO₃, whose films are paramagnetic metals (Wang et al., arXiv:2504.07369, 2025)."], "caution": "Some of these results are doubtful; see the notes after them.", "values": {"formation_energy_eV_per_atom": -1.61, "energy_above_hull_meV_per_atom": 118, "band_gap_eV": 0.95, "gap_is_direct": true, "least_direct_gap_eV": 0.95, "density_g_per_cm3": 4.52, "volume_Å3_per_atom": 14.18, "magnetic_order": "antiferromagnetic", "kind_of_order_is_decided_in_this_method": true, "net_moment_μB_per_formula_unit": 0.0, "dimensions_of_bonding": 3, "is_polar": false, "nearest_neighbours_Å": {"Cu–F": 1.88, "Pd–F": 1.97}, "neighbours": {"Cu": "5 F (4 at 1.88 to 1.94 and 1 at 2.30 Å)", "Pd": "4 F (2 at 1.97 and 2 at 1.98 Å) [PdF₄ square]", "F1": "3 Cu (1 at 1.93, 1 at 1.94 and 1 at 2.30 Å, the nearest two 101° apart)", "F2": "1 Cu at 1.88 Å and 1 Pd at 1.98 Å (Cu–F–Pd 126°)", "F3": "1 Cu at 1.89 Å and 1 Pd at 1.97 Å (Cu–F–Pd 136°)"}, "shortest_distances_of_other_pairs_Å": {"Cu–Cu": 2.98, "Cu–Pd": 3.44, "Pd–Pd": 3.49}, "lowest_mixture_of_other_formulas": [{"formula": "CuF2", "space_group": "P2_1/c", "share_of_atoms": 0.667, "formation_energy_eV_per_atom": -1.878, "structure_is_from": "the Materials Project"}, {"formula": "PdF2", "space_group": "Pa-3", "share_of_atoms": 0.333, "formation_energy_eV_per_atom": -1.426, "structure_is_from": "the Materials Project"}], "energy_above_that_mixture_meV_per_atom": 118}, "structure": {"cell": {"a": 9.18, "b": 9.107, "c": 6.741, "beta": 115.09}, "sites": [["Cu", "8f", 0.1296, 0.1011, 0.1425], ["Pd", "4e", 0, 0.451, 0.25], ["F", "8f", 0.1003, 0.0708, 0.4622], ["F", "8f", 0.1444, 0.3929, 0.7318], ["F", "8f", 0.14, 0.3041, 0.2046]], "relaxed_in": "r²SCAN+U (U = 3 eV on Cu)", "before_relaxation": {"source": "a calculated one from the Alexandria database", "space_group": "C2/c", "cell": {"a": 8.706, "b": 9.943, "c": 6.009, "beta": 104.49}, "sites": [["Cu", "8f", 0.1363, 0.0886, 0.1211], ["Pd", "4e", 0, 0.4101, 0.25], ["F", "8f", 0.0926, 0.0958, 0.5187], ["F", "8f", 0.1497, 0.444, 0.7023], ["F", "8f", 0.1532, 0.2776, 0.1719]]}}, "notes_on_the_results": {"notes": ["The crystal's relaxation moved far from the starting structure.", "Through its 5 F, Cu shares edges with 2 Cu, and corners with 2 Cu (Cu–F–Cu 130°) and 2 Pd. Through its 4 F, Pd shares corners with 4 Cu.", "The PdF₂ in the mixture lies 2 meV per atom below its usual form, which is in space group P4_2/mnm (COD 2310524).", "Occupations of the d shells' natural orbitals, out of 1 for each spin, with U = 3 eV on Cu: Cu, majority 1.00, 0.99 × 4 and minority 1.00 × 2, 0.99 × 2, 0.24.", "The electrons with a U may settle in several states, and this is the lowest that a search found in this cell."]}, "run_times": {"relaxation_and_ground_state": ["The learned potential PET-MAD, first guess at the structure, which DFT may not use (18 atoms): 17 s on 4 vCPUs (AMD EPYC).", "r²SCAN+U single point, 9 runs: from 10 s (18 atoms, 48 k-points, light settings) to 33 s (36 atoms, 12 k-points, spin-polarised, light settings) on 4 vCPUs (AMD EPYC), summing to 3.6 min.", "r²SCAN+U single point, 16 runs (spin-polarised): from 9 s (18 atoms, 80 k-points, light settings) to 61 s (36 atoms, 72 k-points) on 16 vCPUs (AMD EPYC), summing to 6.2 min.", "r²SCAN+U search for the lowest filling of the orbitals, 2 runs (spin-polarised, light settings): 33 s (36 atoms, 6 k-points) and 3.1 min (18 atoms, 12 k-points) on 4 vCPUs (AMD EPYC).", "r²SCAN+U relaxation, 4 runs (18 atoms, 80 k-points, spin-polarised): from 18 s (2 steps) to 68 s (12 steps) on 16 vCPUs (AMD EPYC), summing to 2.7 min.", "r²SCAN+U single point with band energies, 3 runs (36 atoms, 72 k-points, spin-polarised): from 39 s (bands at 10 k-points) to 1.8 min (bands at 103 k-points) on 16 vCPUs (AMD EPYC), summing to 3.2 min.", "Together these used 3.8 vCPU-hours."]}}